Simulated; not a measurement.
{"formula": "Mg4Rh", "space_group": "I4/m", "property": "Bader charges", "method": {"name": "r²SCAN, with Bader's analysis of the density", "program": "our DFT code", "known_error": "In our tests on over 100 crystals, our DFT code's and VASP's mean charges of an element differed by 0.01 e in the median, and by about 0.3 e at most, in perchlorates, where our DFT code's match a calculation with all the electrons."}, "notes": ["A Bader charge is not an oxidation state: in a salt it's usually smaller, and in an alloy it also counts how the atoms share the space.", "Our own script averages the atoms' charges, and gives any maximum of the density on a bond between two like atoms of a non-metal or metalloid to those atoms.", "Electrons between the atoms, as in an electride, count as an atom's unless the density has a maximum there."], "values": {"mean_charges_e": {"Mg": 1.21, "Rh": -4.83}, "mean_basin_volumes_Å3": {"Mg": 9.8, "Rh": 55.3}}, "structure": {"cell": {"a": 7.704, "c": 3.191}, "sites": [["Mg", "8h", 0.2319, 0.4215, 0], ["Rh", "2a", 0, 0, 0]], "relaxed_in": "r²SCAN", "starting_structure": "a calculated one from the Alexandria database"}, "ground_state": {"method": "r²SCAN", "program": "our DFT code", "energy_above_hull_meV_per_atom": 9, "magnetic_order": "none"}, "run_times": {"this_property": ["Our DFT code, r²SCAN single point with Bader charges (5 atoms, 1,029 k-points): 22 s on 4 vCPUs (AMD EPYC)."]}}